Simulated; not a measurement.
{"formula": "Nb2ZnC", "space_group": "P6_3/mmc", "property": "optical response and colour of a metal", "method": {"name": "r²SCAN", "program": "dft", "known_error": "In our tests on 21 metals, its reflectance near 633 nm missed the measured one by 4 percentage points in the median, but by 19 to 28 in copper, TiN and AuAl₂, and in an earlier test by 38 in VN."}, "notes": ["The spectrum is that of independent particles, without local fields or spin–orbit coupling. The free electrons' damping isn't calculated, but taken as 0.1 eV. The transitions between bands are smeared by 0.1 eV, and their lifetimes, which would smooth peaks and dips, are left out.", "A reflectance is a flat surface's at normal incidence, and the colour is that of its mirror reflection in daylight. They and ε are means over polarisations. The film is free-standing and has that mean ε, and the sunlight is AM1.5G. The sphere is far smaller than the wavelength, and a value for a range is a mean over photon energy. The dip is the lowest clear local minimum from 390 to 750 nm, and its place is only rough.", "The lowest plasmon is taken as the first energy at which ε₁ rises through zero with an ε₂ under 2, or under 5 if that zero is sharp. The strongest peak of energy loss can lie far higher. Over 8 eV ε₁ often grazes zero, so the plasmon can be many eV wide, and another zero could have counted. Its energy hasn't been tested against measurement."], "values": {"unscreened_plasma_energy_of_free_electrons_eV": 2.47, "polarisation_of_plasmon_and_onset": "none, as they are those of the mean ε", "lowest_plasmon_eV": 18.41, "interband_onset_eV": null, "reflectance_percent": {"450 nm": 45, "550 nm": 47, "633 nm": 54, "650 nm": 54}, "permittivity_at_633_nm": {"ε1": 1.4, "ε2": 24}, "dip_in_reflectance": {"wavelength_nm": 440, "reflectance_percent": 44}, "interband_ε2": {"0.5 eV": 53, "0.75 eV": 49, "1 eV": 37, "1.25 eV": 32, "1.5 eV": 27, "2 eV": 23, "3 eV": 21, "5 eV": 7.9}, "colour_CIELAB": {"L*": 75, "a*": 5, "b*": 3, "C*": 6}, "sunlight_absorbed_by_an_opaque_piece_percent": 45, "daylight_through_a_10_nm_film_percent": 26, "width_of_hyperbolic_range_eV": 0.0, "absorption_of_a_small_sphere_in_water_um2_per_um3": {"400 to 700 nm": 12, "700 to 1350 nm": 4.6}, "mean_interband_ε2_from_800_to_2500_nm": 39}, "structure": {"cell": {"a": 3.138, "c": 13.624}, "sites": [["Nb", "4f", "1/3", "2/3", 0.5885], ["Zn", "2c", "1/3", "2/3", 0.25], ["C", "2a", 0, 0, 0]], "relaxed_in": "r²SCAN", "starting_structure": "a calculated one from the Open Quantum Materials Database"}, "ground_state": {"method": "r²SCAN", "program": "dft", "energy_above_hull_meV_per_atom": 81, "magnetic_order": "none"}, "notes_on_the_results": {"notes": ["The mean ε₁ first rises through zero at 0.31 eV, but with an ε₂ of 71 that is too damped to count as a plasmon. The lowest zero that is sharp, or has little loss, is the plasmon at 18.41 eV.", "Up to 8 eV, the mean ε₂ of the transitions between bands has local peaks of 24 at 3.1 eV and 13 at 6.8 eV. It is already over 1 at 0.3 eV, the lowest energy that is looked at, so no onset is given. A clear window, in which it stays under 1 just above the plasmon, is looked for only where the plasmon lies under 5 eV.", "At 633 nm, by axis, ε is 1.1 + 29i across c and 1.8 + 14i along c. Depending on the polarisation, it reflects 59% across c and 45% along c, a contrast of 14 points.", "Between 0.5 and 5 eV, a small sphere of it in water absorbs with its most prominent peak at 2.72 eV, where its cross-section for each volume is 14 μm² per μm³ and ε is 4.3 + 14i for the polarisation that absorbs most. By 5 eV that cross-section has risen further, to 45. The sphere's plasmon needs ε₁ near −3.5 and a small ε₂.", "From 4.12 eV to 4.95 eV, ε₁ is negative for one polarisation and positive for another, and that is the widest of several such stretches. But to count as hyperbolic it has to be larger in size than ε₂ in both, and no such range is 0.05 eV wide. Within that stretch it comes nearest at 4.46 eV, where ε is −2.4 + 10i across c and 1.4 + 6.2i along c."]}, "run_times": {"this_property": ["r²SCAN single point with independent-particle optics (8 atoms, 784 k-points, 101 bands, k·p interpolation between the k-points): 67 s on 4 vCPUs (AMD EPYC)."]}}